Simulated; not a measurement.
{"formula": "BaZnCm2S5", "space_group": "I4/mcm", "property": "refractive index and optical absorption", "method": {"name": "r²SCAN by independent particles, moved to HSE06's gap, without excitons, local fields, phonons or spin–orbit coupling", "program": "dft", "known_error": "We have no test on magnets, and in our tests on 54 other crystals with direct gaps over 1.2 eV, it missed the refractive index measured below the gap by 3% on average."}, "notes": ["In a magnet one shift for all transitions is crude, and those within an ion's own shell, which colour many such crystals, are missing. If p, d or f levels of Cm form a band edge, spin–orbit coupling mixes them, which can brighten a weak or forbidden transition, though not one that parity forbids, and can shrink the spread between polarisations. r²SCAN misplaces the f levels of Cm, so the transitions from or to them are unreliable.", "The onsets share the error of HSE06's gap. We have no test on such magnets, and in our tests on four magnetic dioxides of actinides HSE06 missed the measured gap by 0.3 eV on average.", "Coordinates of k are in the reciprocal axes of the conventional cell.", "The remaining notes are on the crystal's structure and ground state.", "Nearly all the compounds of Cm from which the hull is built are copies of like elements' compounds, so a missing competing phase is likelier than usual.", "The gap in r²SCAN is typically 20 to 30% too narrow, by our tests.", "r²SCAN can choose the wrong magnetic order, or give one to a crystal that really has none."], "structure": {"cell": {"a": 7.805, "c": 13.593}, "sites": [["Ba", "4a", 0, 0, 0.25], ["Zn", "4b", 0, 0.5, 0.25], ["Cm", "8h", 0.1623, 0.6623, 0], ["S", "4c", 0, 0, 0], ["S", "16l", 0.1495, 0.6495, 0.3668]], "relaxed_in": "r²SCAN", "starting_structure": "a guess, made by putting other elements into another crystal's structure, with its cell estimated from like compounds, by learned potentials and a fit to DFT's volumes"}, "values": {"refractive_index_at_long_wavelengths": 2.58, "electronic_permittivity": 6.64, "refractive_index_at_589_nm": 2.76, "refractive_index_at_589_nm_by_polarisation": {"across c": 2.78, "along c": 2.71}, "birefringence_at_long_wavelengths": 0.039, "birefringence_at_589_nm": 0.069, "abbe_number": null, "onset_of_direct_absorption_at_1_per_μm_eV": 2.7, "onset_above_band_gap_eV": 0.4, "onset_of_direct_absorption_at_10_per_μm_eV": 3.27, "direct_absorption_at_589_nm_per_μm": 0, "efficiency_of_an_ideal_solar_cell_0.5_μm_thick_by_direct_absorption_percent": 8.5}, "ground_state": {"method": "r²SCAN", "program": "dft", "energy_above_hull_meV_per_atom": 34, "magnetic_order": "antiferromagnetic"}, "notes_on_the_results": {"notes": ["Every transition is moved up by 0.48 eV, which makes the least direct gap 2.30 eV, as in HSE06. That is also its band gap.", "The transition across r²SCAN's least direct gap, at the zone-boundary point k = (0, 0, 1), is forbidden or nearly so: its Kane energy 2|p|²/m is under 0.01 eV. The first transition at that point whose mean Kane energy is 1 eV or more lies 1.05 eV higher.", "Direct absorption that is under 1 per μm, but can still matter in a thick piece, begins at the least direct gap of 2.30 eV.", "Some polarisation reaches 1 per μm at 2.63 eV, and at 2.91 eV all of them do, a spread of 0.29 eV. By axis, it is first reached at 2.63 eV across c and 2.91 eV along c.", "Up to 9 eV, the mean ε₂, smoothed by 0.1 eV, has a peak of 10 at 6.3 eV.", "The mean index rises by 0.1876 from 656 to 486 nm, for an Abbe number of 9.4, which doesn't count, since the crystal absorbs at or near those wavelengths.", "Sunlight (AM1.5G) offers 9.0 mA/cm² above the band gap of 2.30 eV, of which a film 500 nm thick on a mirror, with no reflection at its front, absorbs 4.7. With only the radiative loss of a perfect absorber with that gap, a film's efficiency would be 8.5%."]}, "run_times": {"this_property": ["HSE06 single point with band energies (18 atoms, 16 k-points, bands at 1 k-point, spin-polarised): 2.7 min on 16 vCPUs (Intel Xeon).", "PBEsol+U single point (18 atoms, 2×2×2 k-mesh, spin-polarised): 27 s on 4 vCPUs (Intel Xeon).", "HSE06 single point (18 atoms, 16 k-points, spin-polarised): 3.0 min on 16 vCPUs (Intel Xeon).", "r²SCAN single point with independent-particle optics, 2 runs (18 atoms, 5×5×5 k-mesh, spin-polarised): 67 s (1 k-point for the optics, 89 empty bands) and 11 min (135 empty bands, k·p interpolation between the k-points) on 16 vCPUs (Intel Xeon).", "Together these used 4.8 vCPU-hours."]}}